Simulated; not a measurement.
{"material": "an amorphous solid of 28.7% BaO, 27.9% Bi₂O₃, 43.3% SiO₂ by moles", "nominal_atomic_percent": {"Ba": 8.78, "Bi": 17.08, "O": 60.89, "Si": 13.24}, "how_its_cells_were_made": "The learned potential PET-MAD-S 1.6 cooled 6 melts of about 98 atoms (starting temperature 4200 to 4400 K) at 92 to 96 K/ps, with its pressure corrected to DFT's, to 45% of their starting temperature, and then to 300 K in a few ps. VASP, in r²SCAN+rVV10 without spin, then relaxed each glass's atoms and volume at 0 K. Springs kept the hot anions from pairing. So fast a quench leaves more disorder than a real glass has, and the composition may really crystallise or unmix.", "cell": "Number 4 of 6. One cell's values scatter about the glass's.", "atoms_in_the_cell": {"Ba": 9, "Bi": 18, "O": 62, "Si": 13}, "structure": {"method": "A learned potential's quench, last relaxed in r²SCAN+rVV10 by our DFT code.", "cubic_cell_side_angstrom": 12.121, "positions_angstrom": {"Ba": [[1.68, 3.75, 5.72], [9.81, 1.56, 5.11], [2.09, 6.73, 9.69], [9.64, 6.46, 9.87], [2.38, 9.48, 1.01], [3.86, 1.28, 1.54], [6.33, 3.46, 11.16], [0.53, 4.17, 1.54], [7.16, 10.53, 4.46]], "Bi": [[2.72, 9.77, 4.71], [1.43, 0.13, 6.93], [9.59, 1.29, 9.47], [5.92, 7.32, 11.14], [7.13, 10.96, 9.53], [4.45, 6.25, 3.1], [11.67, 7.55, 7.0], [0.51, 7.01, 3.31], [11.97, 0.42, 0.53], [10.94, 10.11, 3.87], [10.12, 5.57, 4.52], [3.19, 11.47, 10.27], [5.78, 1.72, 7.69], [8.85, 6.15, 1.21], [5.5, 7.72, 7.52], [0.07, 9.94, 9.97], [0.96, 2.06, 9.72], [8.46, 11.41, 1.13]], "O": [[9.13, 10.04, 7.86], [3.03, 5.87, 4.6], [2.18, 6.09, 7.1], [11.66, 0.1, 3.52], [7.57, 3.04, 3.87], [0.19, 8.62, 11.69], [4.74, 5.72, 12.01], [6.47, 10.74, 1.86], [11.57, 9.85, 6.78], [11.78, 8.93, 2.06], [4.95, 9.76, 7.88], [4.35, 11.15, 0.26], [1.86, 0.07, 11.83], [9.87, 7.88, 0.3], [6.33, 0.97, 9.53], [7.39, 8.73, 6.24], [2.04, 5.28, 11.8], [7.82, 2.17, 6.97], [11.43, 0.86, 10.56], [11.1, 3.46, 6.31], [1.41, 12.08, 9.15], [4.67, 10.56, 5.24], [9.59, 11.07, 5.47], [11.29, 2.99, 8.98], [9.18, 10.23, 2.75], [11.53, 5.46, 8.15], [10.1, 4.8, 12.07], [11.0, 2.43, 0.72], [9.54, 7.46, 7.31], [6.21, 11.86, 6.85], [3.78, 3.25, 12.02], [0.18, 5.11, 4.23], [6.71, 10.19, 11.49], [10.88, 7.59, 4.46], [3.27, 4.91, 1.96], [1.35, 7.79, 5.19], [5.5, 4.7, 4.2], [5.01, 8.67, 0.78], [2.21, 9.63, 10.23], [3.6, 11.96, 7.29], [7.95, 5.67, 3.62], [7.55, 5.86, 11.35], [8.45, 0.95, 2.67], [10.63, 10.49, 0.25], [9.21, 4.25, 8.03], [4.63, 7.16, 9.39], [6.3, 2.19, 1.55], [11.99, 8.07, 9.06], [3.73, 8.05, 6.05], [3.2, 8.52, 3.19], [8.87, 2.51, 11.19], [8.85, 11.65, 10.41], [10.61, 5.78, 2.45], [1.58, 2.08, 7.66], [7.5, 8.2, 8.81], [6.59, 3.88, 8.44], [8.64, 3.4, 1.52], [1.6, 1.21, 4.86], [2.06, 11.38, 3.03], [7.54, 4.61, 5.98], [1.25, 1.67, 2.25], [10.71, 0.14, 7.54]], "Si": [[10.86, 4.04, 7.78], [2.62, 6.9, 5.81], [7.08, 4.55, 4.39], [8.39, 8.59, 7.49], [9.68, 3.24, 0.24], [1.13, 0.55, 3.45], [11.06, 8.95, 0.59], [10.28, 10.82, 6.95], [7.79, 3.78, 7.37], [3.45, 4.78, 0.28], [4.83, 10.99, 6.82], [5.6, 10.16, 0.59], [7.65, 2.35, 2.36]]}}, "density": {"method": "The volume that VASP's r²SCAN+rVV10 gave after the learned potential's quench.", "known_error": "It was 4% from the measured density (root mean square) in 45 oxide glasses and dense films.", "g_per_cm3": 5.93}, "thermal_conductivity": {"method": "Calculated by the harmonic theory of Allen and Feldman, in r²SCAN+rVV10 without spin, by our plane-wave PAW DFT code. That relaxed the cell's atoms again at its volume, to 0.003 eV/Å, and found its force constants by perturbation theory, at 500 eV and Γ. They were interpolated to 4×4×4 wavevectors, with the long-ranged forces of the Born charges. A mode's diffusivity sums its couplings to the others by the heat flux, and we gave that sum's delta function a Gaussian's standard deviation of 0.9 meV, which is four spacings of the lower half of the modes. The modes have Bose–Einstein statistics, and the structure is frozen at every temperature. Anharmonicity, the long free paths of sound waves, any electrons' heat and a film's interfaces are left out.", "known_error": "It usually reads low, and it failed its check on films. For about 55 bulk oxide glasses at room temperature, it gave a median 0.8 of the measured value, and 0.65 to 1.1 for eight in ten. About a quarter of those were measured as diffusivities, which we multiplied by our own heat capacities. For 19 oxide and nitride films the median was 0.8 too, but that range was 0.5 to 1.6, and it predicted the changes between one laboratory's films no better than assuming none. In–Zn and In–Ga–Zn oxides read 0.45 to 0.75, and no oxide of Hf or Zr could be checked. Other temperatures are nearly unchecked, and the cold values can be much lower still, as Si₃N₄'s was at 100 K.", "cautions": ["Some of these results are doubtful; see the notes after them."], "at_300_k_w_per_m_k": 0.434, "along_x_y_and_z_at_300_k_w_per_m_k": [0.44, 0.405, 0.457], "by_temperature_w_per_m_k": {"100 K": 0.281, "150 K": 0.343, "200 K": 0.384, "250 K": 0.413, "300 K": 0.434, "400 K": 0.462, "500 K": 0.478, "600 K": 0.488}, "notes_on_the_results": {"cautions": ["In this cell, some interpolated modes away from Γ are imaginary, and are left out."]}}, "dielectric_response": {"method": "Perturbation theory in r²SCAN+rVV10 by our DFT code, on a shifted 2×2×2 mesh, with the ions' part from the harmonic modes at Γ. One soft mode can dominate that part in a cell.", "known_error": "These weren't themselves checked against measurements. In 356 oxide cells both constants were a median 2% above those of a method in VASP, whose static constant erred by about 25% against measured oxides. That one was 1.6 to 1.8 times too high for five of nine films with much La or Zr, and only 0.4 to 0.6 of the four highest measured constants, those of Nb₂O₅, SrTa₂O₆, LaLuO₃ and a bismuth borate.", "electronic_dielectric_constant": 3.62, "static_dielectric_constant": 14.3, "mean_born_charges_e": {"Ba": 2.76, "Bi": 3.64, "O": -2.13, "Si": 3.23}}, "run_times": ["r²SCAN+rVV10 relaxation, perturbation theory with a field and Allen–Feldman sums in our DFT code (102 atoms): 573 s on 16 vCPUs (AMD EPYC)."]}